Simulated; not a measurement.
{"formula": "V3Ni2Ir3", "space_group": "Immm", "property": "plasma frequency and Fermi velocity", "method": {"name": "r²SCAN", "program": "The DFT code and BoltzTraP2 26.3.1", "known_error": "In our tests on 28 metals, its plasma frequencies missed the measured ones by 13% in the median and were mostly too high, most of all in the magnets Fe and FeSn, at 1.7 and 2.6 times the measured."}, "notes": ["BoltzTraP2 interpolated the bands from 3220 irreducible k-points. The sums over the Fermi surface are at 300 K, without spin–orbit coupling. The plasma frequency is Drude's, unscreened. All electrons are taken to have one mean free path λ, which isn't calculated. Correlations that make electrons heavier are left out.", "These are the figures of the magnetic order that is given, and can change much with that order.", "The remaining notes are on the crystal's structure and ground state.", "r²SCAN can give a metal moments that are too large, or that the real one lacks, and can choose the wrong order."], "caution": "The crystal's structure or ground state is in some doubt; see the notes after the results.", "structure": {"cell": {"a": 3.589, "b": 3.763, "c": 15.271}, "sites": [["V", "2a", 0, 0, 0], ["V", "4j", 0.5, 0, 0.3667], ["Ni", "4i", 0, 0, 0.2514], ["Ir", "2c", 0.5, 0.5, 0], ["Ir", "4j", 0.5, 0, 0.1289]], "relaxed_in": "r²SCAN", "starting_structure": "a calculated one from the Alexandria database"}, "values": {"plasma_frequency_eV": 3.99, "rms_fermi_velocity_1e5_m_per_s": 3.04, "resistivity_times_mean_free_path_1e-16_ohm_m2": 11.1, "lowest_plasma_frequency_eV": 2.75, "highest_plasma_frequency_eV": 4.54, "resistivity_times_mean_free_path_along_best_axis_1e-16_ohm_m2": 8.3, "resistivity_times_mean_free_path_along_worst_axis_1e-16_ohm_m2": 32.3}, "ground_state": {"method": "r²SCAN", "program": "dft", "energy_above_hull_meV_per_atom": 70, "magnetic_order": "antiferromagnetic", "kind_of_order_is_decided_in_this_method": false}, "notes_on_the_results": {"notes": ["The plasma frequency is 4.54 eV along b, 4.42 along a and 2.75 along c, with a root mean square of 3.99. On their own k-mesh, these sums have 0.85 states per eV and atom at the Fermi level.", "The resistivity times λ is 8.30 × 10⁻¹⁶ Ω m² along a, 8.46 along b and 32.3 along c, with a harmonic mean of 11.1.", "The remaining notes are on the crystal's structure and ground state.", "The magnetic order is undecided, since the lowest states are too close to rank with confidence."]}, "run_times": {"this_property": ["r²SCAN single point with band energies, 22 runs (16 atoms, 512 k-points, spin-polarised): from 47 s (bands at 84 k-points) to 84 s (bands at 320 k-points) on 16 vCPUs (AMD EPYC), summing to 23 min.", "BoltzTraP2, band interpolation and Boltzmann transport, 4 runs (16 atoms, 32 bands): from 6 s (84 irreducible k-points) to 23 s (1,183 irreducible k-points) on 4 vCPUs (AMD EPYC), summing to 48 s.", "BoltzTraP2, band interpolation and Boltzmann transport (16 atoms, 32 bands, 3,220 irreducible k-points): 63 s on 32 vCPUs (AMD EPYC).", "Together these used 6.9 vCPU-hours."]}}